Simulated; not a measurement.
{"formula": "PtSnSe4", "space_group": "P2/m", "property": "spin–orbit splittings at the band edges", "method": {"name": "r²SCAN with spin–orbit coupling", "program": "dft", "known_error": "In our tests on 11 semiconductors with no atom heavier than tellurium, r²SCAN's split-off energies were typically 5% under the measured ones (in Carrier and Wei, arXiv:cond-mat/0403409), while its gaps are usually too narrow, and its spin splittings have had only one test against measurement (Sakano et al., arXiv:1205.3005)."}, "notes": ["The bands, and so the gap, were made self-consistent with spin–orbit coupling, with no atom moved.", "The crystal has an inversion, which with time reversal keeps every level twofold, so no band's spins are split.", "Coordinates of k are in the reciprocal axes of the conventional cell."], "caution": "The crystal's structure or ground state is in some doubt; see the notes after the results.", "structure": {"cell": {"a": 6.519, "b": 3.78, "c": 5.784, "beta": 91.2}, "sites": [["Pt", "1a", 0, 0, 0], ["Sn", "1e", 0.5, 0.5, 0], ["Se", "2m", 0.3171, 0, 0.2601], ["Se", "2n", 0.1432, 0.5, 0.763]], "relaxed_in": "r²SCAN+rVV10", "starting_structure": "a calculated one from the Open Quantum Materials Database"}, "values": {"r²SCAN_gap_without_the_coupling_eV": 0.55, "r²SCAN_gap_with_the_coupling_eV": 0.53, "valence_top_at": "Γ", "conduction_bottom_at": "near k = (0.2, 0.27, −0.18)", "valence_spin_splitting_meV": 0, "valence_spin_splitting_coefficient_α_eV_Å": 0, "conduction_spin_splitting_meV": 0, "conduction_spin_splitting_coefficient_α_eV_Å": 0}, "ground_state": {"method": "r²SCAN+rVV10", "program": "dft", "energy_above_hull_meV_per_atom": 13, "magnetic_order": "none"}, "notes_on_the_results": {"notes": ["Without the coupling, neither edge is a threefold level that lies clear of the other bands, so no split-off energy is given.", "The remaining notes are on the crystal's structure and ground state.", "The crystal's relaxation moved far from the starting structure.", "The crystal lies 13 meV per atom above another structure of this formula, one from our own calculations in space group P-1.", "At its size, the gap in r²SCAN+rVV10 is typically 20 to 40% too narrow, by our tests, and can be under half the real one."]}, "run_times": {"this_property": ["r²SCAN single point, 2 runs (6 atoms): 7 s (60 k-points) and 14 s (280 k-points) on 4 vCPUs (AMD EPYC).", "r²SCAN single point with band energies (6 atoms, 168 k-points, bands at 223 k-points): 7 s on 16 vCPUs (AMD EPYC).", "r²SCAN single point with band energies, 3 runs (6 atoms, 168 k-points): from 11 s (bands at 45 k-points) to 12 s (bands at 17 k-points) on 4 vCPUs (AMD EPYC), summing to 34 s.", "r²SCAN+SOC single point with band energies (6 atoms, 96 k-points, with a search for the band edges over many further k-points): 15 s on 16 vCPUs (AMD EPYC).", "Together these used 9.5 vCPU-minutes."]}}